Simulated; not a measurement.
{"material": "Ti₂Cu₃ on GaAs(001)", "family": "metallic compounds on III–V and II–VI semiconductors", "design": {"semiconductor": "GaAs", "face": "(001)", "contact": "Ti2Cu3"}, "name": "Ti₂Cu₃ on GaAs(001)", "semiconductor": "GaAs", "semiconductor_face": "(001)", "contact": "Ti2Cu3", "contact_structure": "relaxed from COD 1525232", "contact_space_group": "P4/nmm", "spin": "none, so any magnetic order is left out", "terminating_element": null, "segregated_element": null, "method": "Periodic cells of alternating semiconductor and contact, each with two interfaces and its own orientation of the contact, which takes the strain. The learned potential PET-MAD chose each cell's endings and arrangement. Our DFT code then relaxed all but the semiconductor's middle in r²SCAN (PAW, 480 eV). A barrier joins r²SCAN's Fermi level to the bulk's HSE06 band edges through the electrostatic potential in that middle, with spin–orbit coupling in the valence edge. It and the interface energy are means of the cell's two interfaces. The interface energy is against the bulk semiconductor and the strained contact, whose strain energy is the learned potential's, at the chemical potentials given, which are in the middle of any range that is left free, and against the pure element for any added atoms. That with no reservoir has each cell at the potentials that favour it least, of those that the two crystals allow. A relaxation has settled once its forces are under 0.12 eV/Å and the next step promises under 0.03 eV, or once they are under 0.35 eV/Å and two steps have gained under 0.03 eV.", "check_against_measurements": {"summary": "This method failed its comparison with measurements on such contacts. Against 47 published barriers of cleanly laid contacts on III–V crystals, nearly all pure metals and two on an antimony-covered face, it was 0.30 eV off (root mean square), and 0.19 eV too low on average. The difference between two contacts on one crystal was 0.22 eV off, which is worse than the 0.17 eV of predicting none, though the difference between two semiconductors under one metal did beat that. These compounds, the ordered alloys and interface energies are unchecked. So these values are this method's, and aren't known to be a real contact's.", "properties": {}}, "notes": ["arsenic's chemical potential is against its layers as r²SCAN relaxed them, which lie much further apart than in grey arsenic", "every interface is clean and at 0 K; the search lets the outer 3 to 4 Å of each crystal mix, which for a reactive metal can take up most or all of the contact, as that may be only 11 Å thick", "the search is short and can miss the lowest arrangement, and the barriers have no image lowering or band bending", "the k-mesh is shifted to leave out the zone's centre, so states at a band's very edge aren't sampled; a negative barrier means that the Fermi level lies in the band, and its size is rough", "VASP supplied the band edges' small steps from the k-mesh to the true extrema, and the spin–orbit shift"], "caution": "Some of these results are doubtful; see the notes after them.", "electron_barrier_eV": 0.51, "hole_barrier_eV": 0.72, "hse06_band_gap_eV": 1.23, "interface_energy_J_per_m2": -0.1, "interface_energy_with_no_reservoir_J_per_m2": 0.5, "values_are": "means over the cells", "cells_without_a_result": 0, "barrier_standard_error_eV": 0.1, "barrier_standard_error_is": "from the 0.14 eV by which such a contact's cells usually scatter", "chemical_potentials_against_the_elements_eV": {"Ga": -0.45, "As": -0.45, "Ti": -0.16, "Cu": -0.11}, "cells": [{"contact_face": "(001)", "contact_strains_percent": [1.5, 1.5], "area_angstrom2": 80.4, "formula": "As47Cu48Ga40Ti50", "electron_barrier_eV": 0.43, "hole_barrier_eV": 0.79, "interface_energy_J_per_m2": -0.17, "k_mesh": [4, 4, 1], "largest_force_eV_per_angstrom": 0.071, "relaxation_settled": true, "thickest_mixed_layer_angstrom": 0.7, "contact_atoms": 98, "contact_atoms_over_3.6_angstrom_from_the_semiconductors": 68, "structure_from_the_learned_potential": {"lattice_angstrom": [[4.01, 8.019, 0.0], [-8.019, 4.01, 0.0], [0.319, -1.579, 41.31]], "species": ["Cu", "Cu", "Cu", "Cu", "Cu", "Cu", "Cu", "Cu", "Ti", "Ti", "Ti", "Ti", "Ti", "Ti", "Ti", "Ti", "Ti", "Ti", "Ti", "Ti", "Ti", "Ti", "Ti", "Ti", "As", "As", "As", "As", "As", "As", "Ti", "Ga", "Ga", "Ga", "Ga", "Ga", "As", "As", "As", "As", "As", "Ga", "Ga", "Ga", "Ga", "Ga", "As", "As", "As", "As", "As", "Ga", "Ga", "Ga", "Ga", "Ga", "As", "As", "As", "As", "As", "Ga", "Ga", "Ga", "Ga", "Ga", "As", "As", "As", "As", "As", "Ga", "Ga", "Ga", "Ga", "Ga", "As", "As", "As", "As", "As", "Ga", "Ga", "Ga", "Ga", "Ga", "As", "As", "As", "As", "As", "Ga", "Ga", "Ga", "Ga", "Ga", "As", "As", "As", "As", "As", "Ga", "Ga", "Ga", "Ga", "Ga", "Ti", "As", "As", "As", "As", "As", "As", "Ti", "Ti", "Ti", "Ti", "Ti", "Ti", "Ti", "Ti", "Ti", "Ti", "Ti", "Ti", "Ti", "Ti", "Ti", "Ti", "Cu", "Cu", "Cu", "Cu", "Cu", "Cu", "Cu", "Cu", "Cu", "Cu", "Cu", "Cu", "Cu", "Cu", "Cu", "Cu", "Ti", "Ti", "Ti", "Ti", "Ti", "Ti", "Ti", "Ti", "Cu", "Cu", "Cu", "Cu", "Cu", "Cu", "Cu", "Cu", "Cu", "Cu", "Cu", "Cu", "Cu", "Cu", "Cu", "Cu", "Ti", "Ti", "Ti", "Ti", "Ti", "Ti", "Ti", "Ti", "Cu", "Cu", "Cu", "Cu", "Cu", "Cu", "Cu", "Cu"], "cartesian_positions_angstrom": [[-5.322, 6.694, -16.096], [-0.061, 1.646, -16.088], [-3.166, 10.574, -16.079], [1.739, 5.772, -16.069], [-1.32, 4.716, -16.065], [-4.054, 3.545, -16.072], [-2.318, 7.674, -16.054], [0.877, 8.658, -16.049], [-6.132, 4.581, -14.817], [0.75, 3.734, -14.717], [-0.269, 6.723, -14.661], [-4.286, 8.649, -14.668], [-1.162, 9.606, -14.656], [2.866, 7.692, -14.661], [-3.289, 5.664, -14.644], [-2.098, 2.614, -14.623], [-3.171, 10.671, -13.078], [-1.255, 4.726, -13.045], [1.767, 5.74, -13.05], [-4.188, 3.62, -13.04], [-5.389, 6.604, -13.03], [0.063, 1.647, -12.99], [0.876, 8.67, -12.886], [-2.311, 7.623, -12.888], [-4.393, 8.618, -11.94], [-1.234, 9.698, -11.933], [2.997, 7.724, -11.911], [-1.905, 2.711, -11.832], [-3.494, 5.59, -11.742], [-0.188, 6.562, -11.686], [0.831, 3.978, -11.187], [-6.16, 5.617, -10.505], [1.959, 6.168, -10.056], [-1.871, 5.959, -9.889], [-2.71, 2.057, -9.551], [-1.131, 9.985, -9.482], [-6.066, 7.892, -8.735], [-5.99, 4.053, -8.597], [-1.985, 7.958, -8.495], [2.011, 8.012, -8.461], [-1.948, 4.043, -8.396], [-4.071, 8.02, -7.198], [-7.976, 3.994, -7.118], [-4.025, 4.121, -7.069], [0.109, 3.974, -7.083], [0.002, 7.944, -7.02], [-4.017, 2.027, -5.709], [-4.028, 6.086, -5.665], [-4.016, 10.003, -5.724], [0.017, 1.975, -5.68], [0.018, 5.955, -5.637], [2.005, 6.015, -4.253], [-2.005, 2.005, -4.253], [-2.005, 6.015, -4.253], [-2.005, 10.024, -4.253], [-6.015, 6.015, -4.253], [2.005, 8.019, -2.835], [-2.005, 4.01, -2.835], [-2.005, 8.019, -2.835], [-6.015, 4.01, -2.835], [2.005, 4.01, -2.835], [-4.01, 8.019, -1.418], [4.01, 8.019, -1.418], [0.0, 4.01, -1.418], [0.0, 8.019, -1.418], [-4.01, 4.01, -1.418], [-4.01, 10.024, 0.0], [0.0, 2.005, 0.0], [0.0, 6.015, 0.0], [-4.01, 2.005, 0.0], [-4.01, 6.015, 0.0], [-2.005, 6.015, 1.418], [-2.005, 10.024, 1.418], [-6.015, 6.015, 1.418], [2.005, 6.015, 1.418], [-2.005, 2.005, 1.418], [-2.005, 8.019, 2.835], [-6.015, 4.01, 2.835], [2.005, 4.01, 2.835], [2.005, 8.019, 2.835], [-2.005, 4.01, 2.835], [0.0, 4.01, 4.253], [0.0, 8.019, 4.253], [-4.01, 4.01, 4.253], [-4.01, 8.019, 4.253], [0.0, 0.0, 4.253], [-0.015, 6.006, 5.715], [-4.072, 1.994, 5.625], [-3.968, 6.036, 5.671], [-4.034, 9.999, 5.697], [0.035, 2.023, 5.702], [-2.077, 2.04, 6.98], [-2.024, 9.953, 7.095], [1.988, 5.941, 7.136], [-5.923, 6.048, 7.121], [-2.011, 6.056, 7.158], [2.031, 8.046, 8.374], [-5.972, 3.963, 8.436], [-2.087, 3.997, 8.481], [-1.96, 8.052, 8.702], [-5.854, 8.022, 8.704], [-0.053, 3.128, 9.444], [0.031, 0.7, 9.522], [0.204, 8.133, 9.93], [-4.077, 3.937, 9.948], [-3.648, 8.234, 10.522], [1.858, 3.949, 11.401], [-3.965, 2.033, 11.594], [1.197, 6.729, 11.816], [-4.986, 5.431, 11.841], [-7.83, 3.91, 11.872], [-0.734, 3.148, 11.914], [-1.96, 6.216, 11.968], [-1.864, 1.005, 12.849], [-2.932, 4.13, 12.86], [-4.746, 9.915, 13.011], [-0.876, 8.119, 13.024], [-5.857, 3.019, 13.034], [-3.894, 7.311, 13.102], [-6.959, 6.004, 13.173], [0.01, 5.106, 13.195], [1.19, 7.059, 14.644], [-3.822, 2.065, 14.635], [-4.889, 5.128, 14.653], [-7.898, 3.994, 14.668], [-0.973, 3.054, 14.693], [-1.976, 6.148, 14.703], [-5.987, 8.089, 14.764], [-2.768, 9.13, 14.843], [-1.832, 1.01, 16.073], [-2.956, 4.108, 16.076], [-6.984, 6.024, 16.09], [-5.756, 3.146, 16.093], [-0.734, 8.033, 16.1], [-0.017, 5.151, 16.1], [-4.836, 9.994, 16.114], [-3.982, 7.208, 16.12], [-2.016, 6.159, 17.359], [-0.948, 3.098, 17.335], [-6.056, 8.107, 17.377], [-4.925, 5.187, 17.348], [-3.802, 2.033, 17.327], [1.228, 7.008, 17.349], [-7.833, 3.98, 17.339], [-2.745, 9.095, 17.398], [-3.976, 7.171, 18.709], [-2.949, 4.114, 18.676], [0.01, 5.124, 18.701], [-6.973, 6.093, 18.69], [-5.792, 3.075, 18.687], [-0.797, 8.046, 18.697], [-1.807, 1.017, 18.67], [-4.825, 10.036, 18.704], [-2.025, 6.142, 20.054], [-0.984, 3.113, 20.038], [-6.039, 8.145, 20.052], [-4.968, 5.158, 20.04], [-3.764, 2.005, 20.035], [1.224, 7.029, 20.053], [-7.78, 4.008, 20.039], [-2.761, 9.072, 20.051], [-4.008, 7.182, 21.292], [-3.0, 4.104, 21.283], [-0.012, 5.159, 21.298], [-7.004, 6.132, 21.283], [-5.744, 3.037, 21.279], [-0.792, 8.007, 21.295], [-1.747, 1.013, 21.28], [-4.796, 10.037, 21.293], [-1.992, 6.11, 22.661], [-0.964, 3.125, 22.645], [-5.984, 8.152, 22.647], [-4.97, 5.129, 22.63], [-3.792, 1.998, 22.638], [1.195, 7.061, 22.662], [-7.793, 4.042, 22.633], [-2.817, 9.057, 22.64], [-4.009, 7.126, 23.973], [-3.017, 4.094, 23.985], [0.022, 5.145, 23.996], [-6.992, 6.174, 23.962], [-5.76, 2.997, 23.935], [-0.823, 8.021, 23.997], [-1.734, 1.018, 23.986], [-4.795, 10.093, 23.982]]}, "structure_relaxed_in_r2scan": {"lattice_angstrom": [[4.01, 8.019, 0.0], [-8.019, 4.01, 0.0], [0.307, -1.517, 41.304]], "species": ["Cu", "Cu", "Cu", "Cu", "Cu", "Cu", "Cu", "Cu", "Ti", "Ti", "Ti", "Ti", "Ti", "Ti", "Ti", "Ti", "Ti", "Ti", "Ti", "Ti", "Ti", "Ti", "Ti", "Ti", "As", "As", "As", "As", "As", "As", "Ti", "Ga", "Ga", "Ga", "Ga", "Ga", "As", "As", "As", "As", "As", "Ga", "Ga", "Ga", "Ga", "Ga", "As", "As", "As", "As", "As", "Ga", "Ga", "Ga", "Ga", "Ga", "As", "As", "As", "As", "As", "Ga", "Ga", "Ga", "Ga", "Ga", "As", "As", "As", "As", "As", "Ga", "Ga", "Ga", "Ga", "Ga", "As", "As", "As", "As", "As", "Ga", "Ga", "Ga", "Ga", "Ga", "As", "As", "As", "As", "As", "Ga", "Ga", "Ga", "Ga", "Ga", "As", "As", "As", "As", "As", "Ga", "Ga", "Ga", "Ga", "Ga", "Ti", "As", "As", "As", "As", "As", "As", "Ti", "Ti", "Ti", "Ti", "Ti", "Ti", "Ti", "Ti", "Ti", "Ti", "Ti", "Ti", "Ti", "Ti", "Ti", "Ti", "Cu", "Cu", "Cu", "Cu", "Cu", "Cu", "Cu", "Cu", "Cu", "Cu", "Cu", "Cu", "Cu", "Cu", "Cu", "Cu", "Ti", "Ti", "Ti", "Ti", "Ti", "Ti", "Ti", "Ti", "Cu", "Cu", "Cu", "Cu", "Cu", "Cu", "Cu", "Cu", "Cu", "Cu", "Cu", "Cu", "Cu", "Cu", "Cu", "Cu", "Ti", "Ti", "Ti", "Ti", "Ti", "Ti", "Ti", "Ti", "Cu", "Cu", "Cu", "Cu", "Cu", "Cu", "Cu", "Cu"], "cartesian_positions_angstrom": [[-5.23, 6.62, -16.066], [-0.128, 1.578, -16.058], [-3.178, 10.53, -16.046], [1.773, 5.668, -16.029], [-1.23, 4.631, -16.036], [-4.099, 3.504, -16.047], [-2.288, 7.608, -16.034], [0.883, 8.615, -16.024], [-6.152, 4.534, -14.787], [0.799, 3.638, -14.683], [-0.239, 6.662, -14.636], [-4.247, 8.586, -14.63], [-1.166, 9.552, -14.625], [2.861, 7.619, -14.617], [-3.231, 5.583, -14.638], [-2.12, 2.568, -14.611], [-3.164, 10.607, -13.013], [-1.202, 4.663, -13.046], [1.784, 5.668, -13.021], [-4.184, 3.567, -13.001], [-5.35, 6.498, -13.054], [0.074, 1.581, -12.983], [0.893, 8.618, -12.852], [-2.292, 7.556, -12.885], [-4.404, 8.494, -11.859], [-1.21, 9.627, -11.88], [2.992, 7.661, -11.844], [-1.875, 2.663, -11.796], [-3.442, 5.534, -11.72], [-0.178, 6.485, -11.618], [0.893, 3.942, -11.142], [-6.223, 5.382, -10.706], [1.9, 6.15, -10.004], [-1.925, 5.981, -9.841], [-2.718, 2.057, -9.526], [-1.153, 9.984, -9.465], [-6.064, 7.843, -8.7], [-6.009, 4.064, -8.613], [-2.009, 7.971, -8.439], [1.992, 8.002, -8.429], [-1.944, 4.049, -8.366], [-4.097, 8.041, -7.172], [-7.978, 4.003, -7.122], [-4.04, 4.14, -7.081], [0.114, 4.003, -7.077], [-0.01, 7.957, -6.995], [-4.02, 2.046, -5.696], [-4.033, 6.094, -5.653], [-4.013, 10.021, -5.7], [0.016, 1.988, -5.678], [0.014, 5.969, -5.619], [2.005, 6.015, -4.253], [-2.005, 2.005, -4.253], [-2.005, 6.015, -4.253], [-2.005, 10.024, -4.253], [-6.015, 6.015, -4.253], [2.005, 8.019, -2.835], [-2.005, 4.01, -2.835], [-2.005, 8.019, -2.835], [-6.015, 4.01, -2.835], [2.005, 4.01, -2.835], [-4.01, 8.019, -1.418], [4.01, 8.019, -1.418], [0.0, 4.01, -1.418], [0.0, 8.019, -1.418], [-4.01, 4.01, -1.418], [-4.01, 10.024, 0.0], [0.0, 2.005, 0.0], [0.0, 6.015, 0.0], [-4.01, 2.005, 0.0], [-4.01, 6.015, 0.0], [-2.005, 6.015, 1.418], [-2.005, 10.024, 1.418], [-6.015, 6.015, 1.418], [2.005, 6.015, 1.418], [-2.005, 2.005, 1.418], [-2.005, 8.019, 2.835], [-6.015, 4.01, 2.835], [2.005, 4.01, 2.835], [2.005, 8.019, 2.835], [-2.005, 4.01, 2.835], [0.0, 4.01, 4.253], [0.0, 8.019, 4.253], [-4.01, 4.01, 4.253], [-4.01, 8.019, 4.253], [0.0, 0.0, 4.253], [-0.014, 6.012, 5.699], [-4.071, 1.991, 5.618], [-3.965, 6.038, 5.663], [-4.033, 10.002, 5.682], [0.032, 2.023, 5.688], [-2.079, 2.039, 6.979], [-2.022, 9.933, 7.088], [1.987, 5.943, 7.125], [-5.924, 6.07, 7.113], [-2.007, 6.067, 7.154], [2.024, 8.045, 8.36], [-5.963, 3.959, 8.382], [-2.09, 4.01, 8.475], [-1.978, 8.042, 8.702], [-5.833, 8.032, 8.668], [-0.052, 3.14, 9.44], [0.048, 0.687, 9.499], [0.191, 8.092, 9.93], [-4.1, 3.975, 9.933], [-3.657, 8.28, 10.564], [1.809, 3.926, 11.351], [-3.968, 2.033, 11.543], [1.215, 6.708, 11.764], [-4.977, 5.462, 11.764], [-7.843, 3.934, 11.839], [-0.707, 3.116, 11.888], [-1.941, 6.214, 11.927], [-1.86, 1.009, 12.837], [-2.894, 4.131, 12.851], [-4.732, 9.903, 12.982], [-0.914, 8.136, 13.008], [-5.877, 3.002, 12.981], [-3.882, 7.297, 13.103], [-6.931, 6.001, 13.179], [0.031, 5.083, 13.181], [1.169, 7.09, 14.619], [-3.834, 2.073, 14.613], [-4.867, 5.072, 14.635], [-7.895, 4.006, 14.661], [-0.967, 3.043, 14.697], [-1.93, 6.128, 14.686], [-5.934, 8.095, 14.729], [-2.818, 9.123, 14.822], [-1.846, 1.006, 16.068], [-2.927, 4.111, 16.074], [-6.933, 6.038, 16.065], [-5.798, 3.114, 16.078], [-0.784, 8.062, 16.078], [0.05, 5.122, 16.073], [-4.884, 10.058, 16.097], [-3.946, 7.113, 16.095], [-1.956, 6.132, 17.343], [-0.913, 3.087, 17.331], [-5.99, 8.095, 17.356], [-4.917, 5.136, 17.336], [-3.816, 2.048, 17.31], [1.179, 7.036, 17.335], [-7.839, 4.01, 17.33], [-2.819, 9.084, 17.378], [-3.949, 7.131, 18.693], [-2.919, 4.1, 18.674], [0.052, 5.114, 18.689], [-6.938, 6.083, 18.681], [-5.816, 3.062, 18.676], [-0.826, 8.061, 18.683], [-1.82, 1.031, 18.668], [-4.855, 10.053, 18.693], [-1.984, 6.123, 20.059], [-0.93, 3.105, 20.048], [-6.0, 8.124, 20.059], [-4.933, 5.12, 20.047], [-3.8, 2.019, 20.042], [1.193, 7.055, 20.059], [-7.813, 4.02, 20.044], [-2.808, 9.071, 20.055], [-3.982, 7.147, 21.29], [-2.944, 4.086, 21.285], [0.029, 5.142, 21.298], [-6.953, 6.103, 21.286], [-5.793, 3.036, 21.279], [-0.822, 8.034, 21.293], [-1.783, 1.035, 21.281], [-4.826, 10.051, 21.294], [-1.964, 6.103, 22.669], [-0.917, 3.104, 22.657], [-5.959, 8.132, 22.664], [-4.928, 5.099, 22.644], [-3.819, 2.018, 22.652], [1.179, 7.073, 22.673], [-7.826, 4.048, 22.648], [-2.841, 9.057, 22.656], [-3.987, 7.111, 23.998], [-2.948, 4.068, 24.002], [0.05, 5.14, 24.017], [-6.932, 6.124, 23.988], [-5.816, 3.027, 23.958], [-0.84, 8.033, 24.016], [-1.782, 1.052, 24.004], [-4.826, 10.082, 24.008]]}}, {"contact_face": "(001)", "contact_strains_percent": [6.1, -6.8], "area_angstrom2": 96.5, "formula": "As56Cu60Ga48Ti61", "electron_barrier_eV": 0.59, "hole_barrier_eV": 0.64, "interface_energy_J_per_m2": -0.03, "rough_electron_barriers_at_the_semiconductors_upper_and_lower_faces_from_the_field_in_its_middle_eV": [0.65, 0.52], "k_mesh": [4, 4, 1], "largest_force_eV_per_angstrom": 0.108, "relaxation_settled": true, "thickest_mixed_layer_angstrom": 2.4, "contact_atoms": 121, "contact_atoms_over_3.6_angstrom_from_the_semiconductors": 81, "structure_from_the_learned_potential": {"lattice_angstrom": [[4.01, 8.019, 0.0], [-8.019, 8.019, 0.0], [-1.041, -4.593, 41.426]], "species": ["Cu", "Cu", "Cu", "Cu", "Cu", "Cu", "Cu", "Cu", "Cu", "Cu", "Ti", "Ti", "Ti", "Ti", "Ti", "Ti", "Ti", "Ti", "Ti", "Ti", "Ti", "Ti", "Ti", "Ti", "Ti", "Ti", "Ti", "Ti", "Ti", "Ti", "As", "As", "As", "As", "As", "As", "As", "Ti", "Ga", "Ga", "Ga", "Ga", "Ga", "Ga", "As", "As", "As", "As", "As", "As", "Ga", "Ga", "Ga", "Ga", "Ga", "Ga", "As", "As", "As", "As", "As", "As", "Ga", "Ga", "Ga", "Ga", "Ga", "Ga", "As", "As", "As", "As", "As", "As", "Ga", "Ga", "Ga", "Ga", "Ga", "Ga", "As", "As", "As", "As", "As", "As", "Ga", "Ga", "Ga", "Ga", "Ga", "Ga", "As", "As", "As", "As", "As", "As", "Ga", "Ga", "Ga", "Ga", "Ga", "Ga", "As", "As", "As", "As", "As", "As", "Ga", "Ga", "Ga", "Ga", "Ga", "Ga", "As", "As", "As", "As", "As", "As", "Ga", "Ga", "Ga", "Ga", "Ga", "Ga", "As", "As", "Ti", "Ti", "As", "Ti", "Ti", "Ti", "Ti", "Ti", "As", "Ti", "Ti", "Ti", "As", "As", "As", "Ti", "Ti", "Ti", "Ti", "Ti", "Ti", "Ti", "Ti", "Ti", "Ti", "Cu", "Cu", "Cu", "Cu", "Cu", "Cu", "Cu", "Cu", "Cu", "Cu", "Cu", "Cu", "Cu", "Cu", "Cu", "Cu", "Cu", "Cu", "Cu", "Cu", "Ti", "Ti", "Ti", "Ti", "Ti", "Ti", "Ti", "Ti", "Ti", "Ti", "Cu", "Cu", "Cu", "Cu", "Cu", "Cu", "Cu", "Cu", "Cu", "Cu", "Cu", "Cu", "Cu", "Cu", "Cu", "Cu", "Cu", "Cu", "Cu", "Cu", "Ti", "Ti", "Ti", "Ti", "Ti", "Ti", "Ti", "Ti", "Ti", "Ti", "Cu", "Cu", "Cu", "Cu", "Cu", "Cu", "Cu", "Cu", "Cu", "Cu"], "cartesian_positions_angstrom": [[-0.012, 0.805, -16.109], [0.222, 10.798, -16.131], [1.365, 8.118, -16.124], [-2.467, 10.165, -16.087], [-4.487, 6.182, -16.07], [-1.767, 6.766, -16.083], [-5.181, 9.599, -16.06], [-3.206, 13.558, -16.047], [-0.688, 4.174, -16.052], [2.022, 4.807, -16.007], [-6.284, 7.613, -14.812], [-0.628, 8.827, -14.782], [-1.769, 2.022, -14.758], [-1.405, 12.162, -14.733], [-3.451, 8.177, -14.63], [-4.178, 11.55, -14.617], [1.003, 2.824, -14.562], [-2.672, 4.983, -14.542], [2.94, 6.786, -14.541], [0.198, 5.958, -14.448], [0.426, 10.873, -13.043], [-2.25, 10.056, -13.009], [-4.661, 6.308, -13.027], [-3.084, 13.64, -13.016], [-5.245, 9.544, -13.009], [-0.06, 0.8, -12.992], [-1.694, 7.032, -12.767], [-0.889, 3.825, -12.752], [1.109, 8.103, -12.752], [2.058, 4.742, -12.729], [-3.885, 11.561, -11.912], [-3.631, 8.207, -11.811], [-3.039, 4.938, -11.755], [3.262, 6.857, -11.667], [0.981, 2.601, -11.633], [0.143, 5.931, -11.464], [-0.513, 9.505, -11.092], [-1.417, 11.97, -11.102], [-6.078, 6.516, -10.496], [-2.0, 2.035, -10.441], [-1.789, 5.888, -9.783], [-5.326, 10.118, -9.726], [1.918, 6.118, -9.71], [-2.768, 9.904, -9.694], [-2.011, 12.196, -8.624], [-6.072, 8.049, -8.582], [1.939, 8.223, -8.573], [-1.928, 3.825, -8.561], [-5.962, 12.094, -8.43], [-2.062, 7.911, -8.428], [-4.0, 3.991, -7.175], [3.949, 8.039, -7.15], [-4.088, 7.905, -7.072], [-0.017, 8.056, -7.076], [-3.951, 12.099, -7.061], [0.01, 3.97, -7.057], [0.01, 1.977, -5.666], [0.002, 6.015, -5.688], [-0.012, 10.049, -5.682], [-4.022, 5.942, -5.662], [-4.006, 10.006, -5.72], [-4.0, 14.085, -5.668], [-6.015, 6.015, -4.253], [-6.015, 10.024, -4.253], [2.005, 6.015, -4.253], [-2.005, 2.005, -4.253], [-2.005, 6.015, -4.253], [-2.005, 10.024, -4.253], [-6.015, 8.019, -2.835], [2.005, 4.01, -2.835], [2.005, 8.019, -2.835], [-2.005, 4.01, -2.835], [-2.005, 8.019, -2.835], [-2.005, 12.029, -2.835], [-4.01, 4.01, -1.418], [-4.01, 8.019, -1.418], [-4.01, 12.029, -1.418], [0.0, 0.0, -1.418], [0.0, 4.01, -1.418], [0.0, 8.019, -1.418], [-4.01, 6.015, 0.0], [-4.01, 10.024, 0.0], [-4.01, 14.034, 0.0], [0.0, 2.005, 0.0], [0.0, 6.015, 0.0], [0.0, 10.024, 0.0], [-2.005, 2.005, 1.418], [-2.005, 6.015, 1.418], [-2.005, 10.024, 1.418], [-6.015, 6.015, 1.418], [-6.015, 10.024, 1.418], [2.005, 6.015, 1.418], [-2.005, 4.01, 2.835], [-2.005, 8.019, 2.835], [-2.005, 12.029, 2.835], [-6.015, 8.019, 2.835], [2.005, 4.01, 2.835], [2.005, 8.019, 2.835], [0.0, 0.0, 4.253], [0.0, 4.01, 4.253], [0.0, 8.019, 4.253], [-4.01, 4.01, 4.253], [-4.01, 8.019, 4.253], [-4.01, 12.029, 4.253], [0.005, 1.994, 5.707], [0.018, 6.018, 5.659], [0.01, 10.016, 5.701], [-4.049, 6.028, 5.664], [-4.016, 10.016, 5.7], [-4.007, 14.031, 5.635], [-2.054, 14.015, 7.092], [-2.018, 6.012, 7.014], [-2.006, 10.078, 7.114], [2.044, 6.01, 7.057], [-6.013, 10.018, 7.148], [2.013, 9.954, 7.139], [-2.022, 4.018, 8.414], [-2.013, 12.07, 8.575], [-5.894, 12.063, 8.536], [-6.168, 7.992, 8.57], [-1.964, 8.036, 8.483], [2.05, 7.898, 8.612], [0.019, 4.622, 9.6], [-4.097, 7.406, 9.672], [-3.936, 12.643, 10.027], [-3.968, 4.464, 9.907], [0.087, 7.284, 9.959], [-4.08, 15.345, 10.118], [-4.214, 9.626, 11.253], [0.094, 9.986, 11.006], [-1.99, 8.547, 11.107], [-5.624, 11.699, 11.966], [0.027, 2.871, 11.496], [-3.509, 6.141, 11.842], [-6.468, 8.712, 11.791], [-0.676, 5.71, 11.969], [-2.34, 3.518, 12.288], [-3.846, 13.939, 12.495], [1.682, 6.178, 12.81], [2.925, 8.76, 12.495], [-0.862, 11.659, 12.891], [0.244, 8.418, 12.977], [-3.457, 11.393, 13.51], [-5.502, 6.629, 13.212], [-2.078, 7.457, 13.471], [0.109, 3.02, 14.074], [-4.384, 8.985, 13.971], [-5.503, 12.448, 14.753], [-3.312, 5.331, 14.48], [-7.077, 8.231, 14.542], [1.197, 10.293, 14.66], [-1.684, 9.702, 14.698], [-0.298, 5.872, 14.705], [-2.29, 13.032, 14.982], [2.304, 7.603, 14.844], [-6.014, 10.172, 15.932], [-5.116, 7.026, 15.991], [0.085, 8.193, 16.027], [-2.517, 7.522, 15.993], [-0.632, 1.678, 16.125], [-0.535, 11.581, 16.112], [-1.752, 4.072, 16.068], [-3.482, 11.002, 16.079], [-4.025, 14.29, 16.204], [1.425, 5.932, 16.452], [-5.026, 12.32, 17.394], [-6.972, 8.247, 17.272], [2.378, 7.83, 17.468], [0.452, 3.761, 17.054], [1.182, 10.146, 17.316], [-1.591, 9.601, 17.285], [-0.866, 6.154, 17.299], [-3.515, 5.525, 17.222], [-2.254, 12.953, 17.451], [-4.225, 8.956, 17.173], [-4.006, 14.328, 18.775], [-5.987, 10.297, 18.635], [-0.654, 1.654, 18.742], [1.232, 5.568, 18.84], [-1.754, 4.246, 18.657], [-0.505, 11.553, 18.722], [0.176, 8.246, 18.677], [-2.562, 7.566, 18.639], [-5.224, 6.946, 18.651], [-3.276, 10.937, 18.698], [-4.983, 12.283, 20.12], [-6.965, 8.288, 20.1], [2.325, 7.722, 20.13], [0.33, 3.662, 20.151], [1.18, 10.141, 20.094], [-1.545, 9.561, 20.084], [-0.891, 6.156, 20.109], [-3.53, 5.55, 20.075], [-2.231, 12.964, 20.102], [-4.258, 8.955, 20.072], [-4.0, 14.305, 21.355], [-5.992, 10.276, 21.308], [-0.669, 1.643, 21.353], [1.316, 5.673, 21.371], [-1.846, 4.127, 21.3], [-0.527, 11.565, 21.326], [0.156, 8.147, 21.306], [-2.561, 7.578, 21.296], [-5.243, 6.95, 21.303], [-3.226, 10.958, 21.323], [-4.99, 12.275, 22.717], [-6.995, 8.264, 22.747], [2.257, 7.568, 22.754], [0.27, 3.53, 22.736], [1.22, 10.256, 22.723], [-1.519, 9.563, 22.714], [-0.815, 6.264, 22.704], [-3.546, 5.566, 22.703], [-2.236, 12.975, 22.726], [-4.25, 8.955, 22.702], [-4.011, 14.269, 24.144], [-5.979, 10.222, 24.127], [-0.699, 1.589, 24.161], [1.291, 5.631, 24.062], [-1.826, 4.163, 24.057], [-0.522, 11.585, 24.113], [0.166, 8.181, 24.137], [-2.551, 7.59, 24.08], [-5.231, 6.98, 24.123], [-3.227, 10.972, 24.053]]}, "structure_relaxed_in_r2scan": {"lattice_angstrom": [[4.01, 8.019, 0.0], [-8.019, 8.019, 0.0], [-1.044, -4.596, 41.421]], "species": ["Cu", "Cu", "Cu", "Cu", "Cu", "Cu", "Cu", "Cu", "Cu", "Cu", "Ti", "Ti", "Ti", "Ti", "Ti", "Ti", "Ti", "Ti", "Ti", "Ti", "Ti", "Ti", "Ti", "Ti", "Ti", "Ti", "Ti", "Ti", "Ti", "Ti", "As", "As", "As", "As", "As", "As", "As", "Ti", "Ga", "Ga", "Ga", "Ga", "Ga", "Ga", "As", "As", "As", "As", "As", "As", "Ga", "Ga", "Ga", "Ga", "Ga", "Ga", "As", "As", "As", "As", "As", "As", "Ga", "Ga", "Ga", "Ga", "Ga", "Ga", "As", "As", "As", "As", "As", "As", "Ga", "Ga", "Ga", "Ga", "Ga", "Ga", "As", "As", "As", "As", "As", "As", "Ga", "Ga", "Ga", "Ga", "Ga", "Ga", "As", "As", "As", "As", "As", "As", "Ga", "Ga", "Ga", "Ga", "Ga", "Ga", "As", "As", "As", "As", "As", "As", "Ga", "Ga", "Ga", "Ga", "Ga", "Ga", "As", "As", "As", "As", "As", "As", "Ga", "Ga", "Ga", "Ga", "Ga", "Ga", "As", "As", "Ti", "Ti", "As", "Ti", "Ti", "Ti", "Ti", "Ti", "As", "Ti", "Ti", "Ti", "As", "As", "As", "Ti", "Ti", "Ti", "Ti", "Ti", "Ti", "Ti", "Ti", "Ti", "Ti", "Cu", "Cu", "Cu", "Cu", "Cu", "Cu", "Cu", "Cu", "Cu", "Cu", "Cu", "Cu", "Cu", "Cu", "Cu", "Cu", "Cu", "Cu", "Cu", "Cu", "Ti", "Ti", "Ti", "Ti", "Ti", "Ti", "Ti", "Ti", "Ti", "Ti", "Cu", "Cu", "Cu", "Cu", "Cu", "Cu", "Cu", "Cu", "Cu", "Cu", "Cu", "Cu", "Cu", "Cu", "Cu", "Cu", "Cu", "Cu", "Cu", "Cu", "Ti", "Ti", "Ti", "Ti", "Ti", "Ti", "Ti", "Ti", "Ti", "Ti", "Cu", "Cu", "Cu", "Cu", "Cu", "Cu", "Cu", "Cu", "Cu", "Cu"], "cartesian_positions_angstrom": [[0.015, 0.814, -16.085], [0.241, 10.864, -16.084], [1.346, 8.072, -16.105], [-2.461, 10.184, -16.055], [-4.469, 6.175, -16.035], [-1.734, 6.807, -16.052], [-5.187, 9.576, -16.047], [-3.222, 13.544, -16.028], [-0.698, 4.134, -16.036], [2.025, 4.811, -15.998], [-6.273, 7.587, -14.786], [-0.592, 8.868, -14.73], [-1.765, 1.994, -14.744], [-1.404, 12.198, -14.64], [-3.423, 8.202, -14.603], [-4.198, 11.541, -14.633], [0.995, 2.812, -14.534], [-2.633, 4.992, -14.507], [2.926, 6.806, -14.511], [0.2, 5.935, -14.43], [0.453, 10.882, -13.026], [-2.262, 10.069, -13.009], [-4.645, 6.312, -13.015], [-3.1, 13.668, -13.036], [-5.243, 9.524, -13.009], [-0.043, 0.791, -12.946], [-1.665, 7.071, -12.75], [-0.887, 3.799, -12.718], [1.12, 8.128, -12.718], [2.06, 4.73, -12.733], [-3.902, 11.583, -11.931], [-3.607, 8.216, -11.774], [-3.041, 4.945, -11.714], [3.252, 6.844, -11.64], [1.012, 2.597, -11.585], [0.141, 5.926, -11.441], [-0.512, 9.486, -11.072], [-1.406, 11.957, -11.147], [-6.06, 6.566, -10.579], [-2.008, 2.018, -10.427], [-1.799, 5.878, -9.778], [-5.346, 10.12, -9.664], [1.917, 6.115, -9.706], [-2.812, 9.944, -9.717], [-2.008, 12.254, -8.648], [-6.069, 8.023, -8.583], [1.937, 8.22, -8.548], [-1.933, 3.809, -8.544], [-5.969, 12.111, -8.397], [-2.063, 7.924, -8.452], [-4.012, 3.984, -7.192], [3.96, 8.035, -7.153], [-4.087, 7.894, -7.079], [-0.03, 8.049, -7.076], [-3.934, 12.107, -7.058], [0.006, 3.972, -7.045], [0.012, 1.973, -5.657], [-0.004, 6.018, -5.679], [-0.018, 10.048, -5.679], [-4.022, 5.934, -5.658], [-4.003, 10.003, -5.721], [-4.002, 14.09, -5.656], [-6.015, 6.015, -4.253], [-6.015, 10.024, -4.253], [2.005, 6.015, -4.253], [-2.005, 2.005, -4.253], [-2.005, 6.015, -4.253], [-2.005, 10.024, -4.253], [-6.015, 8.019, -2.835], [2.005, 4.01, -2.835], [2.005, 8.019, -2.835], [-2.005, 4.01, -2.835], [-2.005, 8.019, -2.835], [-2.005, 12.029, -2.835], [-4.01, 4.01, -1.418], [-4.01, 8.019, -1.418], [-4.01, 12.029, -1.418], [0.0, 0.0, -1.418], [0.0, 4.01, -1.418], [0.0, 8.019, -1.418], [-4.01, 6.015, 0.0], [-4.01, 10.024, 0.0], [-4.01, 14.034, 0.0], [0.0, 2.005, 0.0], [0.0, 6.015, 0.0], [0.0, 10.024, 0.0], [-2.005, 2.005, 1.418], [-2.005, 6.015, 1.418], [-2.005, 10.024, 1.418], [-6.015, 6.015, 1.418], [-6.015, 10.024, 1.418], [2.005, 6.015, 1.418], [-2.005, 4.01, 2.835], [-2.005, 8.019, 2.835], [-2.005, 12.029, 2.835], [-6.015, 8.019, 2.835], [2.005, 4.01, 2.835], [2.005, 8.019, 2.835], [0.0, 0.0, 4.253], [0.0, 4.01, 4.253], [0.0, 8.019, 4.253], [-4.01, 4.01, 4.253], [-4.01, 8.019, 4.253], [-4.01, 12.029, 4.253], [0.007, 1.997, 5.7], [0.016, 6.014, 5.649], [0.004, 10.019, 5.686], [-4.054, 6.033, 5.657], [-4.015, 10.02, 5.693], [-3.999, 14.032, 5.633], [-2.049, 14.021, 7.109], [-2.023, 6.003, 7.002], [-2.003, 10.077, 7.116], [2.045, 6.004, 7.048], [-6.012, 10.021, 7.152], [2.006, 9.958, 7.128], [-2.035, 4.018, 8.402], [-2.002, 12.064, 8.592], [-5.884, 12.067, 8.52], [-6.176, 8.006, 8.571], [-1.961, 8.022, 8.456], [2.033, 7.901, 8.587], [0.016, 4.592, 9.596], [-4.082, 7.416, 9.643], [-3.921, 12.64, 10.059], [-3.962, 4.435, 9.933], [0.077, 7.29, 9.945], [-4.117, 15.34, 10.13], [-4.21, 9.654, 11.249], [0.172, 9.93, 11.009], [-2.0, 8.551, 11.135], [-5.607, 11.72, 11.948], [0.049, 2.88, 11.45], [-3.502, 6.167, 11.816], [-6.465, 8.687, 11.754], [-0.723, 5.742, 11.944], [-2.326, 3.59, 12.282], [-3.845, 13.96, 12.499], [1.659, 6.151, 12.779], [2.936, 8.804, 12.49], [-0.841, 11.614, 12.9], [0.227, 8.406, 12.999], [-3.446, 11.402, 13.501], [-5.508, 6.659, 13.169], [-2.102, 7.461, 13.481], [0.146, 3.04, 13.994], [-4.402, 9.007, 13.971], [-5.487, 12.419, 14.758], [-3.324, 5.339, 14.442], [-7.069, 8.24, 14.523], [1.263, 10.303, 14.641], [-1.686, 9.696, 14.665], [-0.346, 5.845, 14.72], [-2.26, 13.055, 14.941], [2.307, 7.551, 14.79], [-5.994, 10.161, 15.938], [-5.125, 7.038, 16.006], [0.093, 8.206, 16.0], [-2.534, 7.52, 15.991], [-0.625, 1.679, 16.097], [-0.537, 11.556, 16.078], [-1.749, 4.086, 16.073], [-3.45, 11.006, 16.091], [-4.013, 14.297, 16.175], [1.411, 5.912, 16.436], [-5.015, 12.332, 17.391], [-6.969, 8.246, 17.283], [2.368, 7.809, 17.435], [0.453, 3.747, 17.033], [1.186, 10.156, 17.304], [-1.586, 9.587, 17.277], [-0.86, 6.17, 17.287], [-3.52, 5.515, 17.218], [-2.257, 12.956, 17.422], [-4.212, 8.96, 17.196], [-4.002, 14.329, 18.757], [-5.983, 10.31, 18.639], [-0.671, 1.641, 18.724], [1.222, 5.56, 18.834], [-1.736, 4.249, 18.654], [-0.508, 11.553, 18.71], [0.194, 8.252, 18.666], [-2.554, 7.564, 18.652], [-5.209, 6.95, 18.658], [-3.27, 10.936, 18.7], [-4.972, 12.3, 20.117], [-6.958, 8.294, 20.092], [2.318, 7.695, 20.125], [0.322, 3.636, 20.154], [1.184, 10.165, 20.091], [-1.545, 9.549, 20.082], [-0.879, 6.179, 20.114], [-3.537, 5.534, 20.068], [-2.232, 12.964, 20.093], [-4.26, 8.955, 20.071], [-3.987, 14.315, 21.359], [-5.979, 10.287, 21.32], [-0.686, 1.613, 21.352], [1.302, 5.648, 21.38], [-1.833, 4.153, 21.311], [-0.534, 11.555, 21.331], [0.173, 8.169, 21.313], [-2.568, 7.571, 21.309], [-5.246, 6.947, 21.316], [-3.224, 10.95, 21.329], [-4.975, 12.276, 22.729], [-6.99, 8.274, 22.753], [2.249, 7.552, 22.77], [0.262, 3.514, 22.749], [1.23, 10.272, 22.741], [-1.514, 9.558, 22.727], [-0.813, 6.286, 22.724], [-3.543, 5.564, 22.717], [-2.23, 12.961, 22.732], [-4.246, 8.952, 22.714], [-3.997, 14.272, 24.143], [-5.967, 10.238, 24.135], [-0.715, 1.562, 24.166], [1.266, 5.597, 24.075], [-1.806, 4.198, 24.086], [-0.525, 11.579, 24.126], [0.184, 8.209, 24.149], [-2.555, 7.596, 24.11], [-5.241, 6.968, 24.112], [-3.222, 10.951, 24.064]]}}], "notes_on_the_results": {"notes": ["in cells 1 and 2 the two interfaces together are rich in the semiconductor's anions, as the search could choose among a face's endings and add atoms; a real contact with fewer to draw on could have another barrier", "in 1 of its 2 cells the two crystals have mixed, so the interface isn't abrupt: the barrier there is that of the mixed layer found, and not of the contact's own crystal and face, and the interface energy includes the heat of that reaction, as far as this thin cell and short search let it go", "the search could add or remove atoms at the chemical potentials given, as if from a reservoir, and the interface energy includes what that gained; had the two crystals been their only source, with pure elements left over, the same cells would give 0.50 J/m², or less if those elements reacted in turn", "the calculated gap is 0.2 to 0.4 eV narrower than the measured one"]}, "run_times": ["structure search with the learned potential PET-MAD, 3 runs (185 to 225 atoms): 1,342 to 1,468 s each on 16 vCPUs (AMD EPYC).", "r²SCAN relaxation in our DFT code (185 atoms): 767 s on 16 vCPUs (AMD EPYC).", "r²SCAN single point in our DFT code (185 atoms): 1,488 s on 60 vCPUs (AMD EPYC).", "r²SCAN relaxation in our DFT code (225 atoms): 298 s on 60 vCPUs (AMD EPYC).", "r²SCAN single point in our DFT code (225 atoms): 430 s on 60 vCPUs (AMD EPYC)."]}